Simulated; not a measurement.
{"formula": "Sr2(C2HO4)2(C2O4)·2H2O", "space_group": "P2_1/c", "property": "Bader charges", "method": {"name": "r²SCAN+rVV10, with Bader's analysis of the density", "program": "our DFT code", "known_error": "In our tests on over 100 crystals, our DFT code's and VASP's mean charges of an element differed by 0.01 e in the median, and by about 0.3 e at most, in perchlorates, where our DFT code's match a calculation with all the electrons."}, "notes": ["Sites are numbered by element in the order of the structure's list, and are given only where an element's atoms differ by 0.05 e or more.", "A Bader charge is not an oxidation state: in a salt it's usually smaller, and in an alloy it also counts how the atoms share the space.", "Our own script averages the atoms' charges, and gives any maximum of the density on a bond between two like atoms of a non-metal or metalloid to those atoms.", "The remaining notes are on the crystal's structure and ground state.", "The gap in r²SCAN+rVV10 is typically 20 to 30% too narrow, by our tests."], "values": {"mean_charges_e": {"Sr": 1.71, "H": 0.65, "C": 1.75, "O": -1.27}, "charges_of_unlike_sites_e": {"C1": 1.79, "C2": 1.7, "C3": 1.75, "O1": -1.27, "O2": -1.27, "O3": -1.28, "O4": -1.31, "O5": -1.29, "O6": -1.23, "O7": -1.25}, "mean_basin_volumes_Å3": {"Sr": 16.6, "H": 1.5, "C": 5.1, "O": 16.1}}, "structure": {"cell": {"a": 5.711, "b": 16.817, "c": 7.912, "beta": 127.99}, "sites": [["Sr", "4e", 0.1476, 0.0818, 0.3795], ["H", "4e", 0.1712, 0.6037, 0.8697], ["H", "4e", 0.2438, 0.5695, 0.7167], ["H", "4e", 0.3508, 0.7463, 0.3559], ["C", "4e", 0.0599, 0.2381, 0.633], ["C", "4e", 0.3192, 0.2212, 0.1531], ["C", "4e", 0.4905, 0.518, 0.5859], ["O", "4e", 0.01, 0.1671, 0.5785], ["O", "4e", 0.0754, 0.7182, 0.3232], ["O", "4e", 0.2565, 0.5554, 0.5166], ["O", "4e", 0.2846, 0.5635, 0.8575], ["O", "4e", 0.2925, 0.0073, 0.7209], ["O", "4e", 0.3733, 0.1508, 0.1956], ["O", "4e", 0.4661, 0.2291, 0.6219]], "relaxed_in": "r²SCAN+rVV10", "starting_structure": "a measured one, of the deuterated compound, from the Crystallography Open Database"}, "ground_state": {"method": "r²SCAN+rVV10", "program": "our DFT code", "energy_above_hull_meV_per_atom": 53, "magnetic_order": "none"}, "run_times": {"this_property": ["Our DFT code, r²SCAN+rVV10 single point with Bader charges (56 atoms, 72 k-points): 37 s on 16 vCPUs (AMD EPYC)."]}}